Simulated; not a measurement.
{"formula": "OsGa3", "space_group": "P4_2/mnm", "property": "point defect", "of": {"defect": "Ga vacancy", "site": ["Ga", "4c", 0, 0.5, 0]}, "method": {"name": "DD-RSH-CAM supercell at one k-point, with the atoms held where r²SCAN left them after a search in PBEsol, and corrected for its size", "program": "VASP 6.6.1, with our DFT code for the band gap and the permittivities, and pydefect 0.10.1 for the correction"}, "notes": ["VASP then ran DD-RSH-CAM on four of the defect's structures and on the perfect cell, with the atoms held. Those are the states that were stable in r²SCAN or might become so, and the hybrid hasn't tested any other charge. The valence-band top is the perfect cell's highest level, moved by r²SCAN's step from its k-point to the true top, and the gap of 0.9 eV is DD-RSH-CAM's by our DFT code. These values leave out spin–orbit coupling, which hardly changes the ground state's gap. DD-RSH-CAM's share of exact exchange falls from 100% at short range to 6% at long range, which is the inverse of the crystal's electronic permittivity, and is half way between at 0.4 Å. Where a band edge is made of d levels whose shell isn't full, DD-RSH-CAM's gap can be far too wide: by 1 to 3 eV in the monoxides from MnO to NiO (Liu et al., 2020, J. Phys.: Condens. Matter 32, 015502). In our tests it is 0.7 eV too wide in TiO₂, whose shell is empty, and in LiCoO₂, whose cobalt has no moment, it is 6.5 eV where HSE06 gives 4.2.", "The remaining notes are on the crystal's structure and ground state.", "In an intermetallic compound, boride, carbide or silicide of a transition metal, the gap in r²SCAN can be too wide as well as too narrow."], "structure": {"cell": {"a": 6.483, "c": 6.788}, "sites": [["Os", "4f", 0.161, 0.161, 0], ["Ga", "4c", 0, 0.5, 0], ["Ga", "8j", 0.3456, 0.3456, 0.266]], "relaxed_in": "r²SCAN", "starting_structure": "a calculated one from the Materials Project"}, "values": {"host_band_gap_eV": 0.94}, "ground_state": {"method": "r²SCAN", "program": "our DFT code", "energy_above_hull_meV_per_atom": 0, "magnetic_order": "none"}, "notes_on_the_results": {"notes": ["Charges from +3 to −3 were calculated, in a supercell of 64 atoms whose images lie 11.4 Å apart. There, at one mean-value k-point, away from Γ, VASP relaxed 16 defect structures with PBEsol, and then, with r²SCAN, the best at each charge that the defect held. A relaxation stops, often at its first step in the second functional, once it is predicted to gain under 4 meV more in the first or 8 meV in the second, and that gain is counted. One that runs out of steps may have up to 50 meV left. The size correction (after Kumagai and Oba) uses a static permittivity of 27 to 31 by axis. Of two sites it is on the one that is lowest at a charge of +1, by 0.18 eV in PBEsol. Its other charges were started only there, and on another site its levels may differ.", "A charge of +1 isn't counted, since its last carriers are probably the band's own, which only so small a cell holds near the defect.", "As the Fermi level rises through the gap, the defect's charge seems to go from +1 to −1, then −3. (+1/−1) isn't settled: at a charge of 0, not every starting structure settled in the search for a distortion that traps its electron. Whatever that state's energy, the charges +1 and −1 cross 0.48 eV above the valence-band top and 0.46 eV below the conduction-band bottom, so the donor level is at least that deep. The charge of −1 may not be stable at all, since the state at a charge of 0 may lie lower. (−1/−3) isn't settled: at a charge of −2, its hole might trap itself in so polar a crystal, and no distortion that would trap it was calculated. Whatever that state's energy, the charges −1 and −3 cross 0.69 eV above the valence-band top and 0.24 eV below the conduction-band bottom. The charge of −1 may not be stable at all, since the state at a charge of −2 may lie lower.", "Counting from the valence-band top, the study from r²SCAN's energies, in HSE06's gap of 1.1 eV, has (+1/−1) unsettled at 0.49 eV; (−1/−3) unsettled at 0.58 eV. Not all of that study's levels are settled.", "At a charge of +1, its 2 nearest Os (at first 2.43 Å away) move about 0.05 Å outwards, and its 4 nearest Ga (at first 2.92 Å away) move by under 0.05 Å on average. At a charge of −1, its 2 nearest Os (at first 2.43 Å away) move about 0.15 Å outwards, and its 4 nearest Ga (at first 2.92 Å away) move about 0.15 Å inwards. At a charge of −3, its 2 nearest Os (at first 2.43 Å away) move about 0.15 Å outwards, and its 4 nearest Ga (at first 2.92 Å away) move about 0.25 Å inwards.", "This method has missed carriers that trap themselves on low-spin Co in its oxides, so it may miss one on Os here, and a level near a band edge may in truth be deeper. Not every starting structure settled in the search for a distortion that traps an electron at a charge of +1, so a lower state at a charge of 0 may have been missed."], "on_the_method": {"known_error": "This sort of defect wasn't checked systematically, but donors' levels deeper than 0.1 eV were 0.4 eV from measured ones on average, and anion vacancies' 0.2 eV."}}, "run_times": {"this_property": ["Our DFT code, r²SCAN DFPT permittivity and Born charges with their ground state (16 atoms, 5×5×5 k-mesh, further k-points of its own for the field's response): 32 s on 16 vCPUs (AMD EPYC).", "Our DFT code, RPA@r²SCAN dielectric matrix at one q-point with its ground state (16 atoms, 2 k-points, 1,190 empty bands, 150 eV screening cutoff): 26 s on 16 vCPUs (Intel Xeon).", "Our DFT code, DD-RSH-CAM single point (16 atoms, 54 k-points): 57 s on 16 vCPUs (Intel Xeon).", "Our DFT code, DD-RSH-CAM's screened stand-in single point with band energies (16 atoms, 54 k-points, bands at 4 k-points): 2.5 min on 16 vCPUs (Intel Xeon).", "Our DFT code, r²SCAN single point (16 atoms, 36 k-points): 8 s on 4 vCPUs (AMD EPYC).", "Our DFT code, HSE06 single point with band energies (16 atoms, 54 k-points, bands at 4 k-points): 3.7 min on 16 vCPUs (Intel Xeon).", "Our DFT code, r²SCAN single point with band energies (16 atoms, 5×5×5 k-mesh, bands at 4 k-points): 21 s on 4 vCPUs (Intel Xeon).", "Our DFT code, r²SCAN DFPT Γ-point phonons, permittivity and Born charges with their ground state (16 atoms, 5×5×5 k-mesh, further k-points of its own for the field's response): 2.9 min on 16 vCPUs (Intel Xeon).", "pydefect, finite-size charge corrections, 23 runs: 1 to 2 s each on 4 vCPUs, summing to 44 s.", "Its runs, timed or not, include those on the perfect crystal, and the semilocal search for the defect's structures."]}}